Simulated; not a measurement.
{"formula": "CsBaAsSe4", "space_group": "P2_1/m", "property": "electric field gradients and quadrupole couplings", "method": {"name": "r²SCAN+rVV10", "program": "dft", "known_error": "In our tests on 74 crystals, 83 quadrupole couplings of various elements lay typically 10% from the measured ones, and within 25% four times in five, though small ones can be far off."}, "notes": ["The gradients are for atoms at rest. Vzz is the tensor's principal value of largest size. A coupling is the size of eQVzz/h, for the isotope's tabulated quadrupole moment Q (Stone, IAEA, INDC(NDS)-0833, 2021). A site's number counts its element's sites in the structure's order.", "The remaining notes are on the crystal's structure and ground state.", "The gap in r²SCAN+rVV10 is typically 20 to 30% too narrow, by our tests."], "structure": {"cell": {"a": 6.868, "b": 7.229, "c": 10.091, "beta": 109.93}, "sites": [["Cs", "2e", 0.1868, 0.25, 0.4128], ["Ba", "2e", 0.2828, 0.25, 0.9646], ["As", "2e", 0.6728, 0.25, 0.791], ["Se", "2e", 0.841, 0.25, 0.0364], ["Se", "2e", 0.8972, 0.25, 0.6668], ["Se", "4f", 0.4627, 0.5093, 0.7439]], "relaxed_in": "r²SCAN+rVV10", "starting_structure": "a calculated one from the Alexandria database"}, "values": {"sites": {"Cs": {"Vzz_1e21_V_per_m2": -6.19, "asymmetry": 0.55, "isotope": "133Cs", "quadrupole_coupling_size_MHz": 0.514, "highest_NQR_line_MHz": 0.107}, "Ba": {"Vzz_1e21_V_per_m2": -6.97, "asymmetry": 0.18, "isotope": "137Ba", "quadrupole_coupling_size_MHz": 39.8, "highest_NQR_line_MHz": 20.0}, "As": {"Vzz_1e21_V_per_m2": 2.84, "asymmetry": 0.29, "Vzz_axis": "towards a neighbouring Se", "isotope": "75As", "quadrupole_coupling_size_MHz": 21.4, "highest_NQR_line_MHz": 10.8}, "Se1": {"Vzz_1e21_V_per_m2": 46.8, "asymmetry": 0.05}, "Se2": {"Vzz_1e21_V_per_m2": 52.5, "asymmetry": 0.05}, "Se3": {"Vzz_1e21_V_per_m2": 50.4, "asymmetry": 0.02}}}, "ground_state": {"method": "r²SCAN+rVV10", "program": "dft", "energy_above_hull_meV_per_atom": 0, "magnetic_order": "none"}, "notes_on_the_results": {"notes": ["By Löwdin's projections, As's p orbital along the axis of Vzz holds 0.95 electrons, and the two across it 0.96 each on average. These counts move charge from anions to cations, so they compare only between sites with like neighbours, and to about 0.03 electron. In our tests an imbalance of under 0.2 electron followed the gradient poorly."]}, "run_times": {"this_property": ["r²SCAN+rVV10 single point with electric field gradients (14 atoms, 90 k-points): 7 s on 16 vCPUs (AMD EPYC).", "r²SCAN+rVV10 single point (14 atoms, 90 k-points): 10 s on 16 vCPUs (AMD EPYC).", "Together these used 4.5 vCPU-minutes."]}}